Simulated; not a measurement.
{"formula": "BaC2", "space_group": "I4/mmm", "property": "relaxed structure and ground state", "method": {"name": "RPBE", "program": "dft", "in_general": "The crystal is relaxed with density functional theory in a plane-wave PAW code, using RPBE, a GGA functional, with spin. DFT starts from a learned potential's guess (PET-MAD or PET-OMat) where that lies near the starting structure, and from the starting structure too where the guess goes far. A few collinear magnetic orders are tried wherever a moment survives, and the relaxation keeps the starting symmetry unless such an order lowers it. All this is at 0 K, for perfectly ordered crystals, without zero-point energy, spin–orbit coupling, a Hubbard U or long-range dispersion forces."}, "structure": {"cell": {"a": 4.469, "c": 7.3}, "sites": [["Ba", "2a", 0, 0, 0], ["C", "4e", 0, 0, 0.4131]], "relaxed_in": "RPBE", "starting_structure": "a calculated one from the Materials Project", "before_relaxation": {"space_group": "I4/mmm", "cell": {"a": 4.407, "c": 7.269}, "sites": [["Ba", "2a", 0, 0, 0], ["C", "4e", 0, 0, 0.413]]}}, "values": {"volume_Å3_per_atom": 24.3, "density_g_per_cm3": 3.68, "formation_energy_eV_per_atom": 0.024, "band_gap_eV": 1.86, "least_direct_gap_eV": 2.51, "magnetic_order": "none"}, "notes_on_the_results": {"notes": ["Relaxed BaC₂: space group I4/mmm, 3 atoms in the primitive cell, 24.30 Å³ per atom, 3.68 g/cm³", "Neighbours: Ba has 10 C (2 at 3.02 and 8 at 3.22 Å). C has 1 C at 1.27 Å and 5 Ba (1 at 3.02 and 4 at 3.22 Å).", "Formation energy: 0.024 eV per atom, from bcc Ba (space group Im-3m) and graphite (space group P6_3/mmc).", "Magnetism: no moments survive from a start with parallel spins.", "Band gap (RPBE): 1.86 eV, indirect, from a point near k = (0.35, 0, 0.57) to the zone-boundary point k = (0.5, 0.5, 0). The least direct gap is 2.51 eV, at a point near k = (0.5, 0.5, 0.09). Here k is in the reciprocal axes of the conventional cell."]}, "run_times": {"this_calculation": ["RPBE single point, 2 runs (3 atoms): 7 s (128 k-points, spin-polarised) and 7 s (600 k-points) on 4 vCPUs (Intel Xeon).", "RPBE relaxation (3 atoms, 128 k-points, 6 steps): 6 s on 4 vCPUs (Intel Xeon).", "RPBE single point with band energies, 3 runs (3 atoms, 5×5×5 k-mesh): from 5 s (bands at 94 k-points) to 6 s (bands at 17 k-points) on 4 vCPUs (Intel Xeon), summing to 16 s.", "Together these used 2.4 vCPU-minutes."]}}